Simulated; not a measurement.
{"material": "amorphous Si₀.₅Y₀.₅O₁.₅N₀.₁₇ on 4H-SiC", "family": "amorphous insulators on GaN and silicon carbide", "design": {"channel": "4H-SiC", "host": "Si", "guest": "Y", "share": 0.5, "nitrogen": 0.1}, "what": "one periodic stack of amorphous Si₀.₅Y₀.₅O₁.₅N₀.₁₇ and 4H-SiC(0001), with two interfaces", "formula": "Y19C120H24N7O68Si139", "method": "Quenched from the melt with the learned potential PET-MAD, and partly relaxed in r²SCAN with the channel's inner planes held. The barriers use this stack's line-up, HSE06 edges for the channel, and dielectric-dependent PBE0 edges for the vibrating glass. The channel is two mirrored halves, whose backs are capped with hydrogen and face each other across a gap.", "check_against_measurements": {"summary": "Barriers for holes were compared with 18 photoemission values from three groups, mostly of simple oxides on GaN. A change of insulator within one group's values was 0.63 eV off, against 1.03 eV for predicting no change, but among the metal oxides alone it was hardly better than predicting no change. Barriers for electrons failed the same check (1.6 eV off, no better than no change), and oxynitrides, the interface's own dipole and the other properties are unchecked.", "properties": {"barrier for holes": {"bar": "missed, with an error in a change of 0.63 eV, where 0.5 was allowed and predicting no change gives 1.03", "least_change_taken_as_resolved": "0.65 eV"}}, "failed": {"barrier for electrons": "an error in a change of 1.63 eV, against a bar of 0.50 and 1.60 for predicting no change"}}, "known_limit": "Against 12 measured cases on GaN and SiC, ten of this method's conduction edges were within about 0.8 eV, as often high as low. MgO's was about 3 eV too low, and that of an oxide of Al and Ti 1.5 eV too high. So a change in the barrier for electrons between insulators was no better than predicting none.", "caveats": ["By our own rule, a cell is partly crystallised if its cations' strongest Bragg peak is over half a perfect crystal's. Glassy ones have 0.15 to 0.4 of it, and some lie between.", "The hybrid's gaps of these glasses can miss those of real films by about 2 eV either way. Silica's is 9.9 eV against a measured 8.9 (Afanas'ev and Stesmans, 2000), and MgO's barriers on GaN are 2.3 eV for holes and 0.1 for electrons, against a measured 1.2 and 2.8 (Supardan and colleagues, 2019)."], "against_photoemission": "This very pair wasn't compared. In the check's SiO₂ on 4H-SiC, the insulator's conduction edge over the channel's valence edge is 0.13 eV above one group's measured value, and the barrier for holes is 0.88 eV above one group's measured value. Nitrogen moves the valence edge, and this design may miss by another amount.", "quench_ps": 13.8, "partly_crystallised": false, "strongest_bragg_peak_of_the_cations": 0.291, "barriers_ev": {"electrons": 1.921, "holes": 1.448}, "r2scan_gap_at_one_k_point_ev": 1.355, "largest_force_left_ev_angstrom": 0.065, "structure_from_learned_potential": {"lattice_angstrom": [[9.228, 5.328, 0.0], [-9.228, 5.328, 0.0], [0.0, 0.0, 45.458]], "sites_fractional": [["Si", 0.0022, 0.5008, 0.6028], ["Si", 0.1686, 0.8339, 0.6066], ["Si", 0.0037, 0.0063, 0.6004], ["Si", 0.1693, 0.3363, 0.5999], ["Si", 0.3363, 0.6664, 0.6051], ["Si", 0.333, 0.164, 0.6036], ["Si", 0.502, 0.4967, 0.6056], ["Si", 0.6662, 0.8353, 0.6017], ["Si", 0.5, 0.001, 0.6047], ["Si", 0.6637, 0.3312, 0.6025], ["Si", 0.8364, 0.6794, 0.6031], ["Si", 0.8334, 0.1689, 0.6011], ["C", 0.168, 0.6677, 0.5909], ["C", 0.3321, 0.9976, 0.59], ["C", 0.1698, 0.1697, 0.5882], ["C", 0.3382, 0.5017, 0.5896], ["C", 0.5003, 0.8346, 0.5898], ["C", 0.499, 0.332, 0.5891], ["C", 0.6663, 0.6674, 0.5895], ["C", 0.8333, 0.0018, 0.5881], ["C", 0.6667, 0.1672, 0.589], ["C", 0.8348, 0.5057, 0.5915], ["C", 0.0051, 0.8377, 0.5893], ["C", 0.0006, 0.3361, 0.5876], ["Si", 0.1673, 0.6673, 0.5484], ["Si", 0.3328, 0.999, 0.5483], ["Si", 0.1677, 0.1671, 0.5469], ["Si", 0.335, 0.5008, 0.5478], ["Si", 0.4996, 0.8335, 0.548], ["Si", 0.4993, 0.3328, 0.5478], ["Si", 0.6662, 0.6662, 0.5477], ["Si", 0.8328, 0.0001, 0.5468], ["Si", 0.6658, 0.1663, 0.5475], ["Si", 0.8337, 0.5015, 0.548], ["Si", 0.0014, 0.8338, 0.5476], ["Si", 0.0001, 0.3343, 0.5466], ["C", 0.1667, 0.5, 0.5337], ["C", 0.3333, 0.8333, 0.5337], ["C", 0.1667, 1.0, 0.5337], ["C", 0.3333, 0.3333, 0.5337], ["C", 0.5, 0.6667, 0.5337], ["C", 0.5, 0.1667, 0.5337], ["C", 0.6667, 0.5, 0.5337], ["C", 0.8333, 0.8333, 0.5337], ["C", 0.6667, 1.0, 0.5337], ["C", 0.8333, 0.3333, 0.5337], ["C", 0.0, 0.6667, 0.5337], ["C", 0.0, 0.1667, 0.5337], ["Si", 0.1667, 0.5, 0.4921], ["Si", 0.3333, 0.8333, 0.4921], ["Si", 0.1667, 1.0, 0.4921], ["Si", 0.3333, 0.3333, 0.4921], ["Si", 0.5, 0.6667, 0.4921], ["Si", 0.5, 0.1667, 0.4921], ["Si", 0.6667, 0.5, 0.4921], ["Si", 0.8333, 0.8333, 0.4921], ["Si", 0.6667, 1.0, 0.4921], ["Si", 0.8333, 0.3333, 0.4921], ["Si", 0.0, 0.6667, 0.4921], ["Si", 0.0, 0.1667, 0.4921], ["C", 0.1667, 0.6667, 0.4782], ["C", 0.3333, 0.0, 0.4782], ["C", 0.1667, 0.1667, 0.4782], ["C", 0.3333, 0.5, 0.4782], ["C", 0.5, 0.8333, 0.4782], ["C", 0.5, 0.3333, 0.4782], ["C", 0.6667, 0.6667, 0.4782], ["C", 0.8333, 0.0, 0.4782], ["C", 0.6667, 0.1667, 0.4782], ["C", 0.8333, 0.5, 0.4782], ["C", 0.0, 0.8333, 0.4782], ["C", 0.0, 0.3333, 0.4782], ["Si", 0.1667, 0.6667, 0.4367], ["Si", 0.3333, 0.0, 0.4367], ["Si", 0.1667, 0.1667, 0.4367], ["Si", 0.3333, 0.5, 0.4367], ["Si", 0.5, 0.8333, 0.4367], ["Si", 0.5, 0.3333, 0.4367], ["Si", 0.6667, 0.6667, 0.4367], ["Si", 0.8333, 0.0, 0.4367], ["Si", 0.6667, 0.1667, 0.4367], ["Si", 0.8333, 0.5, 0.4367], ["Si", 0.0, 0.8333, 0.4367], ["Si", 0.0, 0.3333, 0.4367], ["C", 1.0, 0.5, 0.4229], ["C", 0.1667, 0.8333, 0.4229], ["C", 0.0, 0.0, 0.4229], ["C", 0.1667, 0.3333, 0.4229], ["C", 0.3333, 0.6667, 0.4229], ["C", 0.3333, 0.1667, 0.4229], ["C", 0.5, 0.5, 0.4229], ["C", 0.6667, 0.8333, 0.4229], ["C", 0.5, 1.0, 0.4229], ["C", 0.6667, 0.3333, 0.4229], ["C", 0.8333, 0.6667, 0.4229], ["C", 0.8333, 0.1667, 0.4229], ["Si", 1.0, 0.5, 0.3813], ["Si", 0.1667, 0.8333, 0.3813], ["Si", 0.0, 0.0, 0.3813], ["Si", 0.1667, 0.3333, 0.3813], ["Si", 0.3333, 0.6667, 0.3813], ["Si", 0.3333, 0.1667, 0.3813], ["Si", 0.5, 0.5, 0.3813], ["Si", 0.6667, 0.8333, 0.3813], ["Si", 0.5, 1.0, 0.3813], ["Si", 0.6667, 0.3333, 0.3813], ["Si", 0.8333, 0.6667, 0.3813], ["Si", 0.8333, 0.1667, 0.3813], ["C", 0.1667, 0.6667, 0.3674], ["C", 0.3333, 0.0, 0.3674], ["C", 0.1667, 0.1667, 0.3674], ["C", 0.3333, 0.5, 0.3674], ["C", 0.5, 0.8333, 0.3674], ["C", 0.5, 0.3333, 0.3674], ["C", 0.6667, 0.6667, 0.3674], ["C", 0.8333, 0.0, 0.3674], ["C", 0.6667, 0.1667, 0.3674], ["C", 0.8333, 0.5, 0.3674], ["C", 0.0, 0.8333, 0.3674], ["C", 0.0, 0.3333, 0.3674], ["H", 0.1667, 0.6667, 0.3439], ["H", 0.3333, 0.0, 0.3439], ["H", 0.1667, 0.1667, 0.3439], ["H", 0.3333, 0.5, 0.3439], ["H", 0.5, 0.8333, 0.3439], ["H", 0.5, 0.3333, 0.3439], ["H", 0.6667, 0.6667, 0.3439], ["H", 0.8333, 0.0, 0.3439], ["H", 0.6667, 0.1667, 0.3439], ["H", 0.8333, 0.5, 0.3439], ["H", 0.0, 0.8333, 0.3439], ["H", 0.0, 0.3333, 0.3439], ["Si", 0.9988, 0.5052, 0.9991], ["Si", 0.167, 0.8362, 0.0068], ["Si", 0.0022, 0.0073, 0.0007], ["Si", 0.1691, 0.3355, 0.9996], ["Si", 0.3352, 0.6726, 0.9998], ["Si", 0.3329, 0.1725, 0.9996], ["Si", 0.5, 0.5051, 0.001], ["Si", 0.6625, 0.8405, 0.0019], ["Si", 0.5083, 0.0045, 0.999], ["Si", 0.6663, 0.3366, 0.0003], ["Si", 0.8266, 0.6764, 0.9966], ["Si", 0.8314, 0.169, 1.0], ["C", 0.166, 0.6692, 0.0141], ["C", 0.3365, 0.0045, 0.0118], ["C", 0.1677, 0.1704, 0.0147], ["C", 0.3322, 0.503, 0.0136], ["C", 0.4966, 0.837, 0.0154], ["C", 0.4984, 0.3364, 0.0139], ["C", 0.6652, 0.6721, 0.014], ["C", 0.8348, 0.0039, 0.0146], ["C", 0.6677, 0.171, 0.0148], ["C", 0.8334, 0.5096, 0.0121], ["C", 0.9979, 0.8355, 0.0126], ["C", 0.0011, 0.3376, 0.0122], ["Si", 0.1664, 0.6665, 0.0561], ["Si", 0.3349, 0.0014, 0.0555], ["Si", 0.1668, 0.168, 0.0557], ["Si", 0.3333, 0.5003, 0.0553], ["Si", 0.4997, 0.834, 0.0559], ["Si", 0.4994, 0.3338, 0.0554], ["Si", 0.6665, 0.6671, 0.0554], ["Si", 0.8337, 0.0012, 0.0557], ["Si", 0.6671, 0.1671, 0.0555], ["Si", 0.8332, 0.5021, 0.0545], ["Si", 0.9984, 0.8327, 0.0557], ["Si", 0.9999, 0.3337, 0.0548], ["C", 0.1667, 0.5, 0.0691], ["C", 0.3333, 0.8333, 0.0691], ["C", 0.1667, 1.0, 0.0691], ["C", 0.3333, 0.3333, 0.0691], ["C", 0.5, 0.6667, 0.0691], ["C", 0.5, 0.1667, 0.0691], ["C", 0.6667, 0.5, 0.0691], ["C", 0.8333, 0.8333, 0.0691], ["C", 0.6667, 1.0, 0.0691], ["C", 0.8333, 0.3333, 0.0691], ["C", 0.0, 0.6667, 0.0691], ["C", 0.0, 0.1667, 0.0691], ["Si", 0.1667, 0.5, 0.1108], ["Si", 0.3333, 0.8333, 0.1108], ["Si", 0.1667, 1.0, 0.1108], ["Si", 0.3333, 0.3333, 0.1108], ["Si", 0.5, 0.6667, 0.1108], ["Si", 0.5, 0.1667, 0.1108], ["Si", 0.6667, 0.5, 0.1108], ["Si", 0.8333, 0.8333, 0.1108], ["Si", 0.6667, 1.0, 0.1108], ["Si", 0.8333, 0.3333, 0.1108], ["Si", 0.0, 0.6667, 0.1108], ["Si", 0.0, 0.1667, 0.1108], ["C", 0.1667, 0.6667, 0.1247], ["C", 0.3333, 0.0, 0.1247], ["C", 0.1667, 0.1667, 0.1247], ["C", 0.3333, 0.5, 0.1247], ["C", 0.5, 0.8333, 0.1247], ["C", 0.5, 0.3333, 0.1247], ["C", 0.6667, 0.6667, 0.1247], ["C", 0.8333, 0.0, 0.1247], ["C", 0.6667, 0.1667, 0.1247], ["C", 0.8333, 0.5, 0.1247], ["C", 0.0, 0.8333, 0.1247], ["C", 0.0, 0.3333, 0.1247], ["Si", 0.1667, 0.6667, 0.1662], ["Si", 0.3333, 0.0, 0.1662], ["Si", 0.1667, 0.1667, 0.1662], ["Si", 0.3333, 0.5, 0.1662], ["Si", 0.5, 0.8333, 0.1662], ["Si", 0.5, 0.3333, 0.1662], ["Si", 0.6667, 0.6667, 0.1662], ["Si", 0.8333, 0.0, 0.1662], ["Si", 0.6667, 0.1667, 0.1662], ["Si", 0.8333, 0.5, 0.1662], ["Si", 0.0, 0.8333, 0.1662], ["Si", 0.0, 0.3333, 0.1662], ["C", 1.0, 0.5, 0.1799], ["C", 0.1667, 0.8333, 0.1799], ["C", 0.0, 0.0, 0.1799], ["C", 0.1667, 0.3333, 0.1799], ["C", 0.3333, 0.6667, 0.1799], ["C", 0.3333, 0.1667, 0.1799], ["C", 0.5, 0.5, 0.1799], ["C", 0.6667, 0.8333, 0.1799], ["C", 0.5, 1.0, 0.1799], ["C", 0.6667, 0.3333, 0.1799], ["C", 0.8333, 0.6667, 0.1799], ["C", 0.8333, 0.1667, 0.1799], ["Si", 1.0, 0.5, 0.2216], ["Si", 0.1667, 0.8333, 0.2216], ["Si", 0.0, 0.0, 0.2216], ["Si", 0.1667, 0.3333, 0.2216], ["Si", 0.3333, 0.6667, 0.2216], ["Si", 0.3333, 0.1667, 0.2216], ["Si", 0.5, 0.5, 0.2216], ["Si", 0.6667, 0.8333, 0.2216], ["Si", 0.5, 1.0, 0.2216], ["Si", 0.6667, 0.3333, 0.2216], ["Si", 0.8333, 0.6667, 0.2216], ["Si", 0.8333, 0.1667, 0.2216], ["C", 0.1667, 0.6667, 0.2354], ["C", 0.3333, 0.0, 0.2354], ["C", 0.1667, 0.1667, 0.2354], ["C", 0.3333, 0.5, 0.2354], ["C", 0.5, 0.8333, 0.2354], ["C", 0.5, 0.3333, 0.2354], ["C", 0.6667, 0.6667, 0.2354], ["C", 0.8333, 0.0, 0.2354], ["C", 0.6667, 0.1667, 0.2354], ["C", 0.8333, 0.5, 0.2354], ["C", 0.0, 0.8333, 0.2354], ["C", 0.0, 0.3333, 0.2354], ["H", 0.1667, 0.6667, 0.259], ["H", 0.3333, 0.0, 0.259], ["H", 0.1667, 0.1667, 0.259], ["H", 0.3333, 0.5, 0.259], ["H", 0.5, 0.8333, 0.259], ["H", 0.5, 0.3333, 0.259], ["H", 0.6667, 0.6667, 0.259], ["H", 0.8333, 0.0, 0.259], ["H", 0.6667, 0.1667, 0.259], ["H", 0.8333, 0.5, 0.259], ["H", 0.0, 0.8333, 0.259], ["H", 0.0, 0.3333, 0.259], ["O", 0.3936, 0.7735, 0.7593], ["O", 0.1278, 0.7074, 0.9208], ["Si", 0.9702, 0.6441, 0.7388], ["Si", 0.5684, 0.1603, 0.7484], ["O", 0.4296, 0.8066, 0.6985], ["Si", 0.1766, 0.7794, 0.8882], ["O", 0.1835, 0.3183, 0.963], ["O", 0.5837, 0.6796, 0.9186], ["O", 0.8554, 0.9132, 0.6853], ["O", 0.0252, 0.0529, 0.8621], ["N", 0.4428, 0.0216, 0.7289], ["Y", 0.9724, 0.6539, 0.6736], ["O", 0.9614, 0.317, 0.7754], ["O", 0.8536, 0.1881, 0.6372], ["O", 0.2116, 0.059, 0.6965], ["O", 0.8149, 0.1537, 0.9644], ["O", 0.1469, 0.3296, 0.6363], ["O", 0.3194, 0.1539, 0.6391], ["O", 0.6521, 0.0655, 0.9146], ["Si", 0.7595, 0.7621, 0.826], ["O", 0.4435, 0.0915, 0.858], ["O", 0.6169, 0.4685, 0.9175], ["O", 0.1183, 0.4583, 0.914], ["O", 0.1804, 0.9319, 0.8826], ["O", 0.959, 0.8698, 0.9104], ["Si", 0.8482, 0.8768, 0.6519], ["O", 0.9747, 0.7678, 0.717], ["Si", 0.4839, 0.885, 0.7296], ["Si", 0.523, 0.26, 0.8491], ["Y", 0.7675, 0.0044, 0.8783], ["O", 0.7384, 0.5103, 0.6807], ["O", 0.6555, 0.3454, 0.8723], ["O", 0.8513, 0.7257, 0.6401], ["Si", 0.2911, 0.4269, 0.7324], ["Y", 0.5642, 0.9112, 0.7958], ["O", 0.5154, 0.2777, 0.7579], ["O", 0.3508, 0.5028, 0.8831], ["O", 0.6138, 0.1187, 0.7805], ["Y", 0.4275, 0.3566, 0.7975], ["Y", 0.146, 0.3065, 0.8737], ["O", 0.3138, 0.169, 0.9636], ["O", 0.9849, 0.9796, 0.7611], ["O", 0.9101, 0.2378, 0.8718], ["Y", 0.6501, 0.2773, 0.922], ["O", 0.3449, 0.6605, 0.64], ["Si", 0.6406, 0.5959, 0.9397], ["Si", 0.2258, 0.6413, 0.7628], ["O", 0.9284, 0.7985, 0.8194], ["N", 0.0189, 0.0135, 0.9633], ["Si", 0.6841, 0.0082, 0.9463], ["Y", 0.0212, 0.0553, 0.8064], ["Si", 0.0319, 0.5318, 0.9284], ["Y", 0.8909, 0.4246, 0.8656], ["Y", 0.7719, 0.3683, 0.7852], ["O", 0.6257, 0.6634, 0.7133], ["Y", 0.373, 0.0196, 0.675], ["Y", 0.9589, 0.3237, 0.7269], ["Si", 0.0844, 0.0059, 0.8911], ["O", 0.4867, 0.2923, 0.6857], ["Y", 0.2435, 0.2485, 0.6745], ["N", 0.9542, 0.4713, 0.8184], ["Si", 0.0598, 0.4084, 0.8039], ["O", 0.7308, 0.2715, 0.735], ["O", 0.6253, 0.5983, 0.8199], ["O", 0.2411, 0.1434, 0.7915], ["O", 0.4997, 0.0055, 0.6399], ["O", 0.8726, 0.4531, 0.9141], ["O", 0.6535, 0.8615, 0.9671], ["O", 0.5347, 0.0115, 0.9637], ["O", 0.4134, 0.3251, 0.8498], ["O", 0.5945, 0.3055, 0.8167], ["O", 0.8006, 0.9633, 0.9265], ["Si", 1.0, 0.3237, 0.6503], ["O", 0.4167, 0.4639, 0.7561], ["O", 0.3369, 0.8589, 0.8217], ["O", 0.3453, 0.8276, 0.8805], ["O", 0.1653, 0.2573, 0.732], ["O", 0.1077, 0.3067, 0.822], ["O", 0.3269, 0.6715, 0.965], ["O", 0.6616, 0.338, 0.9656], ["O", 0.7341, 0.7845, 0.8609], ["O", 0.6887, 0.8419, 0.6386], ["O", 0.8096, 0.5589, 0.7552], ["O", 0.2148, 0.5599, 0.7945], ["Y", 0.1985, 0.0607, 0.7439], ["O", 0.586, 0.9564, 0.8463], ["Si", 0.5959, 0.4064, 0.6603], ["Y", 0.0874, 0.7206, 0.8161], ["N", 0.1059, 0.6998, 0.764], ["O", 0.9994, 0.4759, 0.6406], ["O", 0.1577, 0.8217, 0.6431], ["O", 0.9815, 0.5349, 0.7142], ["N", 0.1666, 0.1628, 0.9113], ["Y", 0.3434, 0.548, 0.9299], ["Si", 0.4253, 0.9327, 0.852], ["Si", 0.8869, 0.8842, 0.9405], ["O", 0.5063, 0.5177, 0.9647], ["O", 0.2022, 0.5162, 0.7384], ["O", 0.0688, 0.6616, 0.8645], ["O", 0.352, 0.4616, 0.699], ["N", 0.513, 0.4885, 0.6432], ["N", 0.8047, 0.7104, 0.9585], ["Si", 0.1693, 0.1646, 0.9478], ["O", 0.6561, 0.3269, 0.6383], ["Y", 0.4924, 0.6673, 0.6738], ["O", 0.022, 0.2993, 0.6837], ["Y", 0.8056, 0.8537, 0.7298], ["Y", 0.5644, 0.553, 0.8737], ["Y", 0.6085, 0.4632, 0.7237], ["O", 0.7572, 0.8957, 0.8076], ["O", 0.0119, 0.5173, 0.9639], ["O", 0.9916, 0.009, 0.6366], ["O", 0.6448, 0.929, 0.7425]]}, "structure_after_r2scan": {"lattice_angstrom": [[9.228, 5.328, 0.0], [-9.228, 5.328, 0.0], [0.0, 0.0, 45.458]], "sites_fractional": [["Si", 0.002, 0.498, 0.6028], ["Si", 0.1675, 0.8301, 0.6062], ["Si", 0.0022, 0.0029, 0.6006], ["Si", 0.1685, 0.3334, 0.6], ["Si", 0.3371, 0.6635, 0.6049], ["Si", 0.3324, 0.1611, 0.6034], ["Si", 0.5023, 0.4936, 0.6054], ["Si", 0.6659, 0.8326, 0.6015], ["Si", 0.4999, 0.9982, 0.6041], ["Si", 0.6636, 0.3286, 0.6023], ["Si", 0.8357, 0.6751, 0.6026], ["Si", 0.8326, 0.166, 0.6007], ["C", 0.1682, 0.6648, 0.5908], ["C", 0.3317, 0.9952, 0.5898], ["C", 0.1686, 0.1669, 0.5884], ["C", 0.3374, 0.4984, 0.5895], ["C", 0.5003, 0.8322, 0.5895], ["C", 0.4987, 0.3291, 0.5889], ["C", 0.6659, 0.665, 0.5893], ["C", 0.8329, 0.9994, 0.588], ["C", 0.6665, 0.1651, 0.5887], ["C", 0.8347, 0.5027, 0.5913], ["C", 0.0042, 0.8353, 0.5891], ["C", 0.0005, 0.3337, 0.5875], ["Si", 0.1673, 0.6667, 0.5484], ["Si", 0.3327, 0.9986, 0.5483], ["Si", 0.1675, 0.1666, 0.5471], ["Si", 0.3349, 0.5, 0.5479], ["Si", 0.4997, 0.833, 0.5479], ["Si", 0.4991, 0.3323, 0.5478], ["Si", 0.6659, 0.6658, 0.5477], ["Si", 0.8326, 0.9997, 0.5469], ["Si", 0.6657, 0.1659, 0.5474], ["Si", 0.8338, 0.5011, 0.548], ["Si", 0.0015, 0.8336, 0.5476], ["Si", 0.0002, 0.334, 0.5467], ["C", 0.1667, 0.5, 0.5337], ["C", 0.3333, 0.8333, 0.5337], ["C", 0.1667, 1.0, 0.5337], ["C", 0.3333, 0.3333, 0.5337], ["C", 0.5, 0.6667, 0.5337], ["C", 0.5, 0.1667, 0.5337], ["C", 0.6667, 0.5, 0.5337], ["C", 0.8333, 0.8333, 0.5337], ["C", 0.6667, 1.0, 0.5337], ["C", 0.8333, 0.3333, 0.5337], ["C", 0.0, 0.6667, 0.5337], ["C", 0.0, 0.1667, 0.5337], ["Si", 0.1667, 0.5, 0.4921], ["Si", 0.3333, 0.8333, 0.4921], ["Si", 0.1667, 1.0, 0.4921], ["Si", 0.3333, 0.3333, 0.4921], ["Si", 0.5, 0.6667, 0.4921], ["Si", 0.5, 0.1667, 0.4921], ["Si", 0.6667, 0.5, 0.4921], ["Si", 0.8333, 0.8333, 0.4921], ["Si", 0.6667, 1.0, 0.4921], ["Si", 0.8333, 0.3333, 0.4921], ["Si", 0.0, 0.6667, 0.4921], ["Si", 0.0, 0.1667, 0.4921], ["C", 0.1667, 0.6667, 0.4782], ["C", 0.3333, 0.0, 0.4782], ["C", 0.1667, 0.1667, 0.4782], ["C", 0.3333, 0.5, 0.4782], ["C", 0.5, 0.8333, 0.4782], ["C", 0.5, 0.3333, 0.4782], ["C", 0.6667, 0.6667, 0.4782], ["C", 0.8333, 0.0, 0.4782], ["C", 0.6667, 0.1667, 0.4782], ["C", 0.8333, 0.5, 0.4782], ["C", 0.0, 0.8333, 0.4782], ["C", 0.0, 0.3333, 0.4782], ["Si", 0.1667, 0.6667, 0.4367], ["Si", 0.3333, 0.0, 0.4367], ["Si", 0.1667, 0.1667, 0.4367], ["Si", 0.3333, 0.5, 0.4367], ["Si", 0.5, 0.8333, 0.4367], ["Si", 0.5, 0.3333, 0.4367], ["Si", 0.6667, 0.6667, 0.4367], ["Si", 0.8333, 0.0, 0.4367], ["Si", 0.6667, 0.1667, 0.4367], ["Si", 0.8333, 0.5, 0.4367], ["Si", 0.0, 0.8333, 0.4367], ["Si", 0.0, 0.3333, 0.4367], ["C", 1.0, 0.5, 0.4229], ["C", 0.1667, 0.8333, 0.4229], ["C", 0.0, 0.0, 0.4229], ["C", 0.1667, 0.3333, 0.4229], ["C", 0.3333, 0.6667, 0.4229], ["C", 0.3333, 0.1667, 0.4229], ["C", 0.5, 0.5, 0.4229], ["C", 0.6667, 0.8333, 0.4229], ["C", 0.5, 1.0, 0.4229], ["C", 0.6667, 0.3333, 0.4229], ["C", 0.8333, 0.6667, 0.4229], ["C", 0.8333, 0.1667, 0.4229], ["Si", 1.0, 0.5, 0.3813], ["Si", 0.1667, 0.8333, 0.3813], ["Si", 0.0, 0.0, 0.3813], ["Si", 0.1667, 0.3333, 0.3813], ["Si", 0.3333, 0.6667, 0.3813], ["Si", 0.3333, 0.1667, 0.3813], ["Si", 0.5, 0.5, 0.3813], ["Si", 0.6667, 0.8333, 0.3813], ["Si", 0.5, 1.0, 0.3813], ["Si", 0.6667, 0.3333, 0.3813], ["Si", 0.8333, 0.6667, 0.3813], ["Si", 0.8333, 0.1667, 0.3813], ["C", 0.1667, 0.6667, 0.3674], ["C", 0.3333, 0.0, 0.3674], ["C", 0.1667, 0.1667, 0.3674], ["C", 0.3333, 0.5, 0.3674], ["C", 0.5, 0.8333, 0.3674], ["C", 0.5, 0.3333, 0.3674], ["C", 0.6667, 0.6667, 0.3674], ["C", 0.8333, 0.0, 0.3674], ["C", 0.6667, 0.1667, 0.3674], ["C", 0.8333, 0.5, 0.3674], ["C", 0.0, 0.8333, 0.3674], ["C", 0.0, 0.3333, 0.3674], ["H", 0.1667, 0.6667, 0.3439], ["H", 0.3333, 0.0, 0.3439], ["H", 0.1667, 0.1667, 0.3439], ["H", 0.3333, 0.5, 0.3439], ["H", 0.5, 0.8333, 0.3439], ["H", 0.5, 0.3333, 0.3439], ["H", 0.6667, 0.6667, 0.3439], ["H", 0.8333, 0.0, 0.3439], ["H", 0.6667, 0.1667, 0.3439], ["H", 0.8333, 0.5, 0.3439], ["H", 0.0, 0.8333, 0.3439], ["H", 0.0, 0.3333, 0.3439], ["Si", 0.9978, 0.5003, 0.9991], ["Si", 0.1661, 0.8333, 0.0064], ["Si", 0.0015, 0.0032, 0.0007], ["Si", 0.1681, 0.3314, 0.9991], ["Si", 0.3342, 0.6695, 0.999], ["Si", 0.3326, 0.1694, 0.9996], ["Si", 0.499, 0.5018, 0.0005], ["Si", 0.6609, 0.8369, 0.0016], ["Si", 0.5078, 0.0027, 0.9986], ["Si", 0.6659, 0.3344, 0.0002], ["Si", 0.8258, 0.6719, 0.9968], ["Si", 0.8309, 0.166, 0.9997], ["C", 0.1651, 0.6662, 0.0137], ["C", 0.3359, 0.0018, 0.0119], ["C", 0.167, 0.1674, 0.0146], ["C", 0.3313, 0.4999, 0.0132], ["C", 0.4957, 0.8346, 0.015], ["C", 0.498, 0.334, 0.0138], ["C", 0.664, 0.669, 0.0139], ["C", 0.8338, 0.0007, 0.0143], ["C", 0.6676, 0.1691, 0.0146], ["C", 0.8334, 0.5061, 0.0122], ["C", 0.9969, 0.8322, 0.0129], ["C", 0.0006, 0.3338, 0.0122], ["Si", 0.1664, 0.6662, 0.0559], ["Si", 0.3348, 0.0007, 0.0555], ["Si", 0.1667, 0.1676, 0.0556], ["Si", 0.3331, 0.4998, 0.0549], ["Si", 0.4993, 0.8335, 0.0556], ["Si", 0.4991, 0.3334, 0.0552], ["Si", 0.6661, 0.6665, 0.0552], ["Si", 0.8335, 0.0006, 0.0554], ["Si", 0.6671, 0.1667, 0.0553], ["Si", 0.8331, 0.5015, 0.0544], ["Si", 0.9981, 0.8319, 0.0557], ["Si", 0.9997, 0.3328, 0.0546], ["C", 0.1667, 0.5, 0.0691], ["C", 0.3333, 0.8333, 0.0691], ["C", 0.1667, 1.0, 0.0691], ["C", 0.3333, 0.3333, 0.0691], ["C", 0.5, 0.6667, 0.0691], ["C", 0.5, 0.1667, 0.0691], ["C", 0.6667, 0.5, 0.0691], ["C", 0.8333, 0.8333, 0.0691], ["C", 0.6667, 1.0, 0.0691], ["C", 0.8333, 0.3333, 0.0691], ["C", 0.0, 0.6667, 0.0691], ["C", 0.0, 0.1667, 0.0691], ["Si", 0.1667, 0.5, 0.1108], ["Si", 0.3333, 0.8333, 0.1108], ["Si", 0.1667, 1.0, 0.1108], ["Si", 0.3333, 0.3333, 0.1108], ["Si", 0.5, 0.6667, 0.1108], ["Si", 0.5, 0.1667, 0.1108], ["Si", 0.6667, 0.5, 0.1108], ["Si", 0.8333, 0.8333, 0.1108], ["Si", 0.6667, 1.0, 0.1108], ["Si", 0.8333, 0.3333, 0.1108], ["Si", 0.0, 0.6667, 0.1108], ["Si", 0.0, 0.1667, 0.1108], ["C", 0.1667, 0.6667, 0.1247], ["C", 0.3333, 0.0, 0.1247], ["C", 0.1667, 0.1667, 0.1247], ["C", 0.3333, 0.5, 0.1247], ["C", 0.5, 0.8333, 0.1247], ["C", 0.5, 0.3333, 0.1247], ["C", 0.6667, 0.6667, 0.1247], ["C", 0.8333, 0.0, 0.1247], ["C", 0.6667, 0.1667, 0.1247], ["C", 0.8333, 0.5, 0.1247], ["C", 0.0, 0.8333, 0.1247], ["C", 0.0, 0.3333, 0.1247], ["Si", 0.1667, 0.6667, 0.1662], ["Si", 0.3333, 0.0, 0.1662], ["Si", 0.1667, 0.1667, 0.1662], ["Si", 0.3333, 0.5, 0.1662], ["Si", 0.5, 0.8333, 0.1662], ["Si", 0.5, 0.3333, 0.1662], ["Si", 0.6667, 0.6667, 0.1662], ["Si", 0.8333, 0.0, 0.1662], ["Si", 0.6667, 0.1667, 0.1662], ["Si", 0.8333, 0.5, 0.1662], ["Si", 0.0, 0.8333, 0.1662], ["Si", 0.0, 0.3333, 0.1662], ["C", 1.0, 0.5, 0.1799], ["C", 0.1667, 0.8333, 0.1799], ["C", 0.0, 0.0, 0.1799], ["C", 0.1667, 0.3333, 0.1799], ["C", 0.3333, 0.6667, 0.1799], ["C", 0.3333, 0.1667, 0.1799], ["C", 0.5, 0.5, 0.1799], ["C", 0.6667, 0.8333, 0.1799], ["C", 0.5, 1.0, 0.1799], ["C", 0.6667, 0.3333, 0.1799], ["C", 0.8333, 0.6667, 0.1799], ["C", 0.8333, 0.1667, 0.1799], ["Si", 1.0, 0.5, 0.2216], ["Si", 0.1667, 0.8333, 0.2216], ["Si", 0.0, 0.0, 0.2216], ["Si", 0.1667, 0.3333, 0.2216], ["Si", 0.3333, 0.6667, 0.2216], ["Si", 0.3333, 0.1667, 0.2216], ["Si", 0.5, 0.5, 0.2216], ["Si", 0.6667, 0.8333, 0.2216], ["Si", 0.5, 1.0, 0.2216], ["Si", 0.6667, 0.3333, 0.2216], ["Si", 0.8333, 0.6667, 0.2216], ["Si", 0.8333, 0.1667, 0.2216], ["C", 0.1667, 0.6667, 0.2354], ["C", 0.3333, 0.0, 0.2354], ["C", 0.1667, 0.1667, 0.2354], ["C", 0.3333, 0.5, 0.2354], ["C", 0.5, 0.8333, 0.2354], ["C", 0.5, 0.3333, 0.2354], ["C", 0.6667, 0.6667, 0.2354], ["C", 0.8333, 0.0, 0.2354], ["C", 0.6667, 0.1667, 0.2354], ["C", 0.8333, 0.5, 0.2354], ["C", 0.0, 0.8333, 0.2354], ["C", 0.0, 0.3333, 0.2354], ["H", 0.1667, 0.6667, 0.259], ["H", 0.3333, 0.0, 0.259], ["H", 0.1667, 0.1667, 0.259], ["H", 0.3333, 0.5, 0.259], ["H", 0.5, 0.8333, 0.259], ["H", 0.5, 0.3333, 0.259], ["H", 0.6667, 0.6667, 0.259], ["H", 0.8333, 0.0, 0.259], ["H", 0.6667, 0.1667, 0.259], ["H", 0.8333, 0.5, 0.259], ["H", 0.0, 0.8333, 0.259], ["H", 0.0, 0.3333, 0.259], ["O", 0.3886, 0.7519, 0.7594], ["O", 0.1185, 0.6912, 0.9212], ["Si", 0.9691, 0.627, 0.7397], ["Si", 0.5652, 0.1398, 0.7492], ["O", 0.4215, 0.7895, 0.6985], ["Si", 0.1716, 0.7608, 0.8886], ["O", 0.1816, 0.3106, 0.9625], ["O", 0.585, 0.6708, 0.9176], ["O", 0.8502, 0.8869, 0.6857], ["O", 0.029, 0.0351, 0.8619], ["N", 0.4351, 0.0037, 0.7297], ["Y", 0.9719, 0.6542, 0.6745], ["O", 0.9591, 0.2975, 0.7752], ["O", 0.8518, 0.1841, 0.6367], ["O", 0.2058, 0.037, 0.695], ["O", 0.8162, 0.1488, 0.964], ["O", 0.1446, 0.3243, 0.6365], ["O", 0.3174, 0.1483, 0.6389], ["O", 0.6526, 0.054, 0.9141], ["Si", 0.7586, 0.7385, 0.8257], ["O", 0.4445, 0.0685, 0.8585], ["O", 0.6204, 0.4607, 0.9175], ["O", 0.1173, 0.4487, 0.913], ["O", 0.1824, 0.9165, 0.8834], ["O", 0.9572, 0.8579, 0.9102], ["Si", 0.8445, 0.8659, 0.6517], ["O", 0.9806, 0.7608, 0.72], ["Si", 0.4743, 0.8657, 0.7297], ["Si", 0.5184, 0.2368, 0.8495], ["Y", 0.7693, 0.9844, 0.8785], ["O", 0.7374, 0.5038, 0.6809], ["O", 0.6492, 0.3271, 0.873], ["O", 0.8491, 0.7175, 0.6395], ["Si", 0.2845, 0.4026, 0.7317], ["Y", 0.5605, 0.8884, 0.7961], ["O", 0.5222, 0.2635, 0.7592], ["O", 0.3513, 0.4832, 0.8829], ["O", 0.6121, 0.0964, 0.7808], ["Y", 0.4179, 0.3239, 0.7969], ["Y", 0.1487, 0.2873, 0.8724], ["O", 0.3155, 0.1647, 0.9636], ["O", 0.9742, 0.9624, 0.7609], ["O", 0.9109, 0.2167, 0.8707], ["Y", 0.6404, 0.2608, 0.9231], ["O", 0.3496, 0.6562, 0.6397], ["Si", 0.6409, 0.5881, 0.9394], ["Si", 0.2225, 0.6174, 0.7632], ["O", 0.9278, 0.7768, 0.8189], ["N", 0.021, 0.0057, 0.9632], ["Si", 0.6862, 0.0027, 0.9461], ["Y", 0.0182, 0.0316, 0.8059], ["Si", 0.0266, 0.515, 0.9285], ["Y", 0.8867, 0.4015, 0.8664], ["Y", 0.7687, 0.3475, 0.7859], ["O", 0.6178, 0.6426, 0.7146], ["Y", 0.3776, 0.0136, 0.6745], ["Y", 0.9537, 0.3092, 0.7267], ["Si", 0.0871, 0.9918, 0.8914], ["O", 0.4862, 0.282, 0.6854], ["Y", 0.2313, 0.2286, 0.6746], ["N", 0.9534, 0.4475, 0.8193], ["Si", 0.0573, 0.3847, 0.8039], ["O", 0.726, 0.2488, 0.7347], ["O", 0.6271, 0.5731, 0.8204], ["O", 0.2348, 0.1114, 0.7896], ["O", 0.5007, 0.0003, 0.6392], ["O", 0.8662, 0.4297, 0.9147], ["O", 0.6494, 0.8554, 0.9666], ["O", 0.537, 0.013, 0.9632], ["O", 0.4053, 0.2977, 0.8495], ["O", 0.5901, 0.2803, 0.8172], ["O", 0.8038, 0.9563, 0.9269], ["Si", 0.9972, 0.3185, 0.6503], ["O", 0.4079, 0.4344, 0.7555], ["O", 0.3354, 0.8364, 0.8224], ["O", 0.3397, 0.8031, 0.8812], ["O", 0.1604, 0.233, 0.7296], ["O", 0.1087, 0.2826, 0.8209], ["O", 0.3267, 0.6668, 0.9642], ["O", 0.6617, 0.3385, 0.9656], ["O", 0.735, 0.7648, 0.8605], ["O", 0.6879, 0.8368, 0.6385], ["O", 0.808, 0.5382, 0.7554], ["O", 0.2131, 0.5361, 0.7947], ["Y", 0.1808, 0.0231, 0.742], ["O", 0.5836, 0.9299, 0.8471], ["Si", 0.5952, 0.4, 0.6603], ["Y", 0.0862, 0.6976, 0.8166], ["N", 0.1027, 0.6752, 0.7647], ["O", 0.9987, 0.4713, 0.6406], ["O", 0.1541, 0.8145, 0.6424], ["O", 0.9796, 0.5235, 0.7137], ["N", 0.1687, 0.1494, 0.9112], ["Y", 0.3442, 0.5449, 0.9285], ["Si", 0.4239, 0.9085, 0.8528], ["Si", 0.8892, 0.8761, 0.9407], ["O", 0.5052, 0.5117, 0.9641], ["O", 0.1974, 0.4934, 0.7386], ["O", 0.0625, 0.6436, 0.8651], ["O", 0.344, 0.4438, 0.6983], ["N", 0.5153, 0.4838, 0.6428], ["N", 0.8039, 0.704, 0.9585], ["Si", 0.1701, 0.1571, 0.9477], ["O", 0.6553, 0.3218, 0.638], ["Y", 0.487, 0.6512, 0.6741], ["O", 0.0146, 0.2867, 0.6835], ["Y", 0.7938, 0.8349, 0.7308], ["Y", 0.565, 0.5324, 0.8732], ["Y", 0.606, 0.4436, 0.7243], ["O", 0.7512, 0.8671, 0.8065], ["O", 0.0096, 0.5042, 0.9639], ["O", 0.9872, 0.0021, 0.637], ["O", 0.6368, 0.9107, 0.7417]]}, "definitions": "The barrier for holes is the channel's valence edge less the insulator's, and that for electrons is the insulator's conduction edge less the channel's. By our own rule, the glass's valence edge passes over one filled level for every 20 anions, which in oxides usually puts it 0.2 to 0.7 eV under the highest, and with nitrogen can put it further. Its conduction edge passes over up to as many empty levels that are spread over fewer than ten atoms.", "run_times": ["r²SCAN and HSE06 on the channel's crystal (8 atoms): 8 s on 16 vCPUs (Intel Xeon).", "melt, quench and vibrations of the glass with PET-MAD, 6 runs (112 atoms): 2,660 to 3,033 s each on 4 vCPUs (AMD EPYC).", "r²SCAN relaxation of the glass in the DFT code, 6 runs (112 atoms): 192 to 630 s each on 16 vCPUs (AMD EPYC, Intel Xeon).", "levels of the glass in the DFT code, once with HSE06 and twice with dielectric-dependent PBE0, 6 runs (112 atoms): 183 to 418 s each on 16 vCPUs (AMD EPYC, Intel Xeon).", "melt and quench of the insulator on the channel with PET-MAD, 10 runs (281 atoms): 940 to 2,729 s each on 16 vCPUs (AMD EPYC, Intel Xeon).", "r²SCAN relaxation of the stack in the DFT code, 10 runs (377 atoms): 200 to 471 s each on 16 vCPUs (AMD EPYC, Intel Xeon)."]}